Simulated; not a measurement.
{"formula": "VIr2Pt", "space_group": "P4/mmm", "property": "magnetic ground state among collinear orders", "method": {"name": "r²SCAN", "program": "dft", "known_error": "On metals of V to Ni other than oxides and halides in our tests, it told rightly whether a magnet has a net moment or is an antiferromagnet in 82 of 96, made strong magnets' net moments 14% too large on average, and gave moments to 13 of 22 that have no magnetic order. Its competing phases and elements may have used any of our builds. Put on one zero, their energies agreed within 0.13 meV per atom in nine of ten, but about one magnetic run in fifty ended in another state."}, "notes": ["The moments are spins alone, and a site's is that within a sphere whose radius is about 0.4 of its atom's shortest bond.", "The values with spin–orbit coupling rest on a further run, with no atom moved and the spins started along c. All the others leave it out.", "The polarisation is averaged over about 0.1 eV.", "Moments that are too large can reverse the polarisation's sign, as they do in iron.", "In our tests r²SCAN made most magnetic metals' net moments too large, a few by over half. A weak moment can be several times too large, and even a large one may not be real."], "caution": "Some of these results are doubtful; see the notes after them.", "structure": {"cell": {"a": 3.863, "c": 3.778}, "sites": [["V", "1a", 0, 0, 0], ["Ir", "2e", 0, 0.5, 0.5], ["Pt", "1c", 0.5, 0.5, 0]], "relaxed_in": "r²SCAN", "starting_structure": "a calculated one from the Alexandria database"}, "values": {"magnetic_order": "ferromagnetic", "kind_of_order_is_decided_in_this_method": true, "net_moment_μB_per_formula_unit": 0.65, "magnetisation_T": 0.14, "site_moments_μB": {"V": 1.02, "Ir": -0.18, "Pt": -0.04}, "spin_polarisation_at_fermi_level_percent": 49, "with_spin_orbit": {"sizes_of_spin_moments_μB": {"V": 1.03, "Ir": 0.18}, "net_spin_moment_μB_per_formula_unit": 0.68}, "without_it_on_the_same_k_points": {"sizes_of_spin_moments_μB": {"V": 1.02, "Ir": 0.18}, "net_spin_moment_μB_per_formula_unit": 0.67}, "list_of_orders": [{"order": "parallel spins", "energy_meV_per_magnetic_atom": 0}, {"order": "spins opposed in all of the V–V pairs at 3.78 Å and all at 3.86 Å", "energy_meV_per_magnetic_atom": 22}, {"order": "spins opposed in none of the V–V pairs at 3.78 Å and 1/4 at 3.86 Å", "energy_meV_per_magnetic_atom": 26}, {"order": "spins opposed in none of the V–V pairs at 3.78 Å and half at 3.86 Å (0.8 μB on V)", "energy_meV_per_magnetic_atom": 37}]}, "ground_state": {"method": "r²SCAN", "program": "dft", "energy_above_hull_meV_per_atom": 56}, "notes_on_the_results": {"notes": ["By their coarse meshes of k-points, the list's energies can be several meV off.", "This is the lowest state found from eight collinear starts. The list's distances and energies, per V, are from rougher runs with fewer k-points, on the structure relaxed from parallel spins. With the full k-points, and relaxed only where that promised a gain, the best other state lies 21 meV per V higher. The list leaves out further states, from +57 up."]}}